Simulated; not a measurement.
{"formula": "Ca2ZnN2", "space_group": "I4/mmm", "property": "dielectric response", "method": {"name": "r²SCAN perturbation theory, at 0 K", "program": "dft", "known_error": "In our tests against measurements, in r²SCAN, electronic permittivities of main-group and closed-shell compounds were typically 4% too high (65 crystals), and static ones under 20 were 4% off (85, mostly measured at room temperature)."}, "notes": ["In our tests on crystals that have gaps under 1.5 eV and no Pb or Bi, the electronic permittivity was up to 40% off.", "The indices and the reflectance, at normal incidence, hold well below the gap and above the vibrations, and the polarisability is by Clausius and Mossotti's relation. A single permittivity is a mean over directions, and the single index and the reflectance follow from the mean electronic permittivity. The principal indices are listed lowest first, and the birefringence is their spread.", "Tensors have x along a and y in the plane of a and b, and a Born tensor is that of the atom at its site's listed position, with a row for each direction of the field.", "The listed frequencies are harmonic, at Γ and transverse, with each degenerate set given once. Stability away from Γ wasn't calculated."], "structure": {"cell": {"a": 3.572, "c": 12.503}, "sites": [["Ca", "4e", 0, 0, 0.3369], ["Zn", "2a", 0, 0, 0], ["N", "4e", 0, 0, 0.1456]], "relaxed_in": "r²SCAN", "starting_structure": "a measured one from the Crystallography Open Database"}, "values": {"static_permittivity": 14.0, "electronic_permittivity": 5.73, "ionic_permittivity": 8.31, "refractive_index": 2.39, "principal_refractive_indices": [2.253, 2.253, 2.654], "birefringence": 0.401, "reflectance_below_the_gap": 0.169, "electronic_polarisability_Å3_per_formula_unit": 11.7, "static_permittivity_tensor": [[14.1, 0, 0], [0, 14.1, 0], [0, 0, 14.0]], "electronic_permittivity_tensor": [[5.08, 0, 0], [0, 5.08, 0], [0, 0, 7.04]], "born_charges_e": [{"site": "Ca", "mean": 2.42, "tensor": [[2.35, 0, 0], [0, 2.35, 0], [0, 0, 2.55]]}, {"site": "Zn", "mean": 0.76, "tensor": [[-0.03, 0, 0], [0, -0.03, 0], [0, 0, 2.34]]}, {"site": "N", "mean": -2.8, "tensor": [[-2.34, 0, 0], [0, -2.34, 0], [0, 0, -3.72]]}], "infrared_active_frequencies_cm-1": [163, 264, 293, 671], "permittivity_that_each_adds": [1.36, 1.44, 4.65, 0.86], "other_optical_frequencies_cm-1": [171, 257, 261, 690], "highest_polar_longitudinal_frequency_cm-1": 794}, "ground_state": {"method": "r²SCAN", "program": "dft", "energy_above_hull_meV_per_atom": 0, "magnetic_order": "none"}, "notes_on_the_results": {"notes": ["Of the 8.31 that the ions add to the mean permittivity, 4.65 comes from the vibration at 293 cm⁻¹ (kinetic energy 84% N and 11% Ca), 1.44 from that at 264 cm⁻¹ (54% Ca, 36% Zn and 11% N) and 1.36 from that at 163 cm⁻¹ (57% Zn and 42% Ca). The polar vibrations' mean frequency, weighted by what each adds and taken over inverse squares, is 255 cm⁻¹.", "The lowest optical vibration's kinetic energy is 57% Zn and 42% Ca, and the highest one's 100% N.", "The structure's symmetry forbids piezoelectricity.", "The remaining notes are on the crystal's structure and ground state.", "At its size, the gap in r²SCAN is typically 20 to 40% too narrow, by our tests, and can be under half the real one."]}, "run_times": {"this_property": ["r²SCAN DFPT Γ-point phonons, permittivity and Born charges with their ground state (5 atoms, 288 k-points, 1,152-point k-mesh for the field's response in a reduced basis): 98 s on 16 vCPUs (AMD EPYC)."]}}